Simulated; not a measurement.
{"formula": "Sc6CuAl5", "space_group": "Cmmm", "property": "plasma frequency and Fermi velocity", "method": {"name": "r²SCAN", "program": "The DFT code and BoltzTraP2 26.3.1", "known_error": "In our tests on 28 metals, its plasma frequencies missed the measured ones by 13% in the median and were mostly too high, most of all in the magnets Fe and FeSn, at 1.7 and 2.6 times the measured."}, "notes": ["BoltzTraP2 interpolated the bands from 1060 irreducible k-points. The sums over the Fermi surface are at 300 K, without spin–orbit coupling. The plasma frequency is Drude's, unscreened. All electrons are taken to have one mean free path λ, which isn't calculated. Correlations that make electrons heavier are left out."], "structure": {"cell": {"a": 4.738, "b": 14.228, "c": 6.744}, "sites": [["Sc", "4k", 0, 0, 0.2424], ["Sc", "8n", 0, 0.3373, 0.2461], ["Cu", "2b", 0.5, 0, 0], ["Al", "2c", 0.5, 0, 0.5], ["Al", "4i", 0, 0.168, 0], ["Al", "4j", 0, 0.169, 0.5]], "relaxed_in": "r²SCAN", "starting_structure": "a calculated one from the Alexandria database"}, "values": {"plasma_frequency_eV": 3.04, "rms_fermi_velocity_1e5_m_per_s": 3.68, "resistivity_times_mean_free_path_1e-16_ohm_m2": 20.7, "lowest_plasma_frequency_eV": 2.98, "highest_plasma_frequency_eV": 3.15, "resistivity_times_mean_free_path_along_best_axis_1e-16_ohm_m2": 18.9, "resistivity_times_mean_free_path_along_worst_axis_1e-16_ohm_m2": 22.4}, "ground_state": {"method": "r²SCAN", "program": "dft", "energy_above_hull_meV_per_atom": 23, "magnetic_order": "none"}, "notes_on_the_results": {"notes": ["The plasma frequency is 3.15 eV along a, 2.98 along b and 2.98 along c, with a root mean square of 3.04. On their own k-mesh, these sums have 0.50 states per eV and atom at the Fermi level.", "The resistivity times λ is 18.9 × 10⁻¹⁶ Ω m² along a, 21.2 along b and 22.4 along c, with a harmonic mean of 20.7."]}, "run_times": {"this_property": ["r²SCAN single point with band energies, 7 runs (12 atoms, 192 k-points): from 8 s (bands at 168 k-points) to 27 s (bands at 1,060 k-points) on 16 vCPUs (AMD EPYC), summing to 1.7 min.", "BoltzTraP2, band interpolation and Boltzmann transport, 4 runs (12 atoms, 7 bands): from 2 s (70 irreducible k-points) to 8 s (1,060 irreducible k-points) on 4 vCPUs (AMD EPYC), summing to 17 s.", "Together these used 28 vCPU-minutes."]}}